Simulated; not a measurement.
{"material": "amorphous SiO₂/largely crystalline HfO₂ with an oxide layer of 50% In and 50% Mo", "family": "dipole layers between amorphous silica and largely crystalline hafnia", "design": {"dopant": "Mo", "codopant": "In", "share": 50}, "added_cations_1e14_per_cm2": {"In": 3.63, "Mo": 3.63}, "method": "Learned potentials made this structure. NEP89 quenched the two films, and PET-MAD relaxed them, and then, with every mass set to 25 u, melted the middle of the stack at 5000 K, held it at 3200 K for 4.5 ps, cooled it to 1400 K in 9 ps and then to 100 K, and relaxed it. r²SCAN at 500 eV (PAW, Γ point, dipole correction) then relaxed it for up to 12 steps, towards 0.12 eV/Å. Atoms tagged 0 stayed where the potentials put them, and those tagged 2 moved as one body. The undoped stacks' and crystalline oxides' values were calculated beforehand in the DFT code, with the same PAW files. A threshold shift is the vacuum step of a blank, which is the same stack with a layer of HfO₂, less this stack's.", "check_against_measurements": "This method missed its check: for six elements, differences between mean shifts were 0.32 V off, where 0.25 was allowed and predicting no change gives 0.44. That supports a large change's direction, and not its size. The other quantities are unchecked. No measured shift was compared for In. No measured shift was compared for Mo.", "limits": "There is no silicon channel, gate metal or fixed charge, and the layer was put at the interface by hand. The potentials have no explicit long-range electrostatics. PET-MAD's energies favour large dipoles more than r²SCAN's do, so it probably exaggerates differences between layers. The slab's free faces can set its gap. The melt's height is fixed by an assumed volume for each oxide, which the added thickness mostly repeats.", "note": "This is one small glass. Its step scatters from glass to glass by 0.6 to 1.2 V, depending on the layer, so only the mean of many is a prediction. A state's shares are as the DFT code divides it among the atoms, and another division would give other shares.", "zero_of_the_shifts": "The blank only adds HfO₂ to HfO₂, which should shift nothing, yet its vacuum step lies 0.26 ± 0.05 V from that of the stack with no layer, for an unknown cause. So the zero of these shifts is unsure by about that much, and those from the blank were mostly more negative than the measured ones. This layer's mean shift is negative from the blank and positive from the stack with no layer, so the calculation doesn't show which way it moves a threshold.", "threshold_shift_of_all_cells_V": {"mean": -0.236, "standard_error": 0.079, "cells": 126, "mean_from_the_stack_with_no_layer": 0.022}, "r2SCAN": {"vacuum_step_hafnia_less_silica_eV": -1.531, "slab_gap_eV": 1.975, "highest_filled_state_shares": {"Si": 0.0, "O": 0.95, "Hf": 0.05, "Mo": 0.0, "In": 0.0}, "lowest_empty_state_shares": {"Si": 0.0, "O": 0.37, "Hf": 0.04, "Mo": 0.58, "In": 0.01}, "threshold_shift_V": 0.139, "largest_force_left_eV_per_angstrom": 0.112, "dopants": {"In": {"effective_coordination_number": 5.16, "oxygen_bond_angstrom": 2.131, "share_of_its_oxygens_on_Si": 0.1, "share_of_its_oxygens_on_Hf": 0.8}, "Mo": {"effective_coordination_number": 4.29, "oxygen_bond_angstrom": 1.82, "share_of_its_oxygens_on_Si": 0.05, "share_of_its_oxygens_on_Hf": 0.65}}, "Si_O_Si_bridges": 46, "oxygens_on_one_Si": 4, "O_O_bonds": 0}, "structure_from_the_learned_potentials": {"cell_angstrom": [10.5, 10.5, 30.0], "elements": "Si O O O O O O O O O Si Si O Si O O O O O Si O O Si Si Si O O Si O O O O O Si Si Si Si O O O Si O Si O O Si O Si O O O O O O O Si Si O O Si O Si Si O O Si O O O O O Si Hf Hf O Hf Hf O O O Hf O Hf O O O O O O O O O O O Hf Hf O O O O O O O O O O O Hf O O O Hf O Hf Hf O Hf O O Hf O Hf Hf O O Hf O O Hf O O Hf Hf O Hf O O O Hf O Hf O O Hf Mo In O O O O O In O O O O O O O Mo In O O O O O O In Mo Mo", "tags": "01001000000011111010000110011010001111010101011010101011001001100001111011121212221222222221112211222112122112121211121212221112211121211112122111111111111111111111111111", "positions_angstrom": [[1.001, 0.464, 6.352], [0.344, 8.774, 10.085], [0.733, 9.462, 5.726], [10.414, 1.648, 6.011], [2.456, 10.122, 11.843], [9.079, 9.995, 8.69], [3.467, 5.588, 7.565], [7.79, 6.24, 5.364], [2.524, 7.428, 5.739], [0.857, 7.606, 7.677], [3.625, 1.691, 6.816], [9.263, 5.832, 5.947], [8.794, 2.278, 13.145], [4.057, 9.938, 11.699], [6.442, 2.611, 12.409], [8.23, 4.549, 12.126], [6.694, 6.602, 11.75], [1.061, 4.887, 7.914], [0.858, 7.252, 12.285], [0.24, 6.236, 8.307], [2.949, 3.075, 7.303], [9.174, 3.035, 8.044], [0.988, 7.881, 6.075], [7.941, 5.766, 11.108], [2.618, 3.693, 11.366], [4.939, 6.402, 5.416], [7.831, 2.153, 5.986], [1.264, 0.782, 11.818], [0.513, 6.223, 9.876], [4.55, 7.909, 7.496], [5.082, 1.967, 10.156], [6.599, 3.22, 8.044], [0.977, 0.293, 7.958], [2.572, 4.368, 8.177], [7.918, 2.986, 11.94], [0.112, 10.178, 9.252], [1.164, 5.882, 13.143], [7.188, 9.037, 10.553], [10.41, 6.859, 5.354], [4.914, 8.585, 12.1], [3.802, 6.824, 6.531], [8.107, 2.494, 10.395], [9.294, 2.764, 6.42], [7.82, 4.931, 9.676], [5.089, 1.95, 6.148], [6.055, 7.942, 11.089], [2.728, 4.034, 9.77], [7.906, 3.385, 9.021], [1.819, 2.32, 11.705], [3.947, 0.714, 8.049], [4.67, 0.75, 12.441], [9.305, 6.053, 7.571], [0.368, 0.725, 10.447], [6.349, 5.993, 7.526], [2.077, 4.968, 12.186], [5.045, 2.181, 11.771], [7.565, 9.588, 9.02], [6.233, 4.165, 5.589], [10.362, 5.06, 13.629], [6.339, 5.727, 5.919], [6.504, 0.295, 8.794], [4.999, 0.632, 9.244], [0.065, 7.4, 10.887], [2.498, 0.951, 5.904], [7.126, 8.416, 8.001], [6.422, 2.822, 6.457], [9.533, 4.225, 5.695], [9.018, 6.979, 11.081], [5.436, 7.264, 9.755], [4.079, 3.432, 12.008], [4.386, 9.94, 10.118], [5.906, 7.376, 8.231], [1.904, 2.86, 20.529], [8.463, 8.24, 20.529], [6.079, 6.302, 17.281], [8.801, 7.046, 24.217], [1.787, 2.894, 17.176], [1.797, 8.3, 22.632], [3.338, 4.396, 20.998], [1.8, 0.325, 22.827], [3.55, 9.712, 23.116], [5.299, 8.3, 22.634], [9.257, 8.185, 16.909], [0.053, 5.896, 24.64], [3.55, 3.089, 24.587], [8.8, 5.573, 22.831], [0.05, 8.336, 24.589], [5.298, 3.05, 22.631], [7.046, 3.088, 24.587], [7.049, 8.338, 24.592], [3.551, 0.649, 24.641], [2.201, 9.322, 15.507], [3.586, 9.737, 21.02], [0.057, 9.318, 20.938], [3.55, 4.461, 23.116], [0.05, 9.711, 23.119], [10.38, 2.225, 15.561], [8.502, 4.278, 15.367], [0.05, 3.088, 24.585], [7.049, 0.649, 24.646], [1.8, 3.051, 22.631], [3.831, 7.702, 19.4], [1.87, 4.193, 18.937], [3.55, 5.898, 24.643], [7.279, 4.356, 20.841], [8.799, 8.3, 22.634], [5.302, 0.325, 22.827], [2.1, 8.51, 20.406], [6.889, 7.361, 19.551], [5.299, 5.575, 22.828], [8.987, 4.044, 18.886], [7.049, 9.711, 23.121], [1.155, 1.765, 18.748], [1.801, 7.045, 24.214], [5.331, 0.294, 20.409], [9.779, 10.123, 16.543], [5.624, 8.118, 18.06], [8.799, 0.324, 22.832], [9.221, 6.478, 19.96], [5.3, 1.796, 24.215], [3.597, 0.438, 18.11], [8.8, 1.796, 24.216], [5.299, 7.046, 24.217], [7.048, 5.899, 24.641], [4.178, 8.624, 16.73], [10.145, 5.707, 15.51], [5.033, 0.584, 15.763], [0.05, 0.648, 24.641], [1.801, 1.798, 24.214], [0.062, 1.333, 20.891], [0.083, 3.965, 20.91], [3.317, 5.738, 19.335], [7.048, 4.462, 23.116], [6.724, 1.813, 20.355], [0.051, 4.462, 23.115], [1.357, 9.68, 18.876], [7.011, 9.65, 21.057], [5.969, 10.121, 18.65], [7.386, 5.447, 18.832], [1.802, 5.576, 22.824], [8.725, 2.878, 20.462], [3.546, 8.339, 24.586], [8.799, 3.05, 22.632], [0.042, 5.496, 18.768], [5.1, 4.612, 16.844], [5.304, 3.376, 20.497], [3.811, 1.862, 20.409], [8.856, 6.127, 17.437], [3.482, 5.875, 17.3], [5.22, 4.627, 15.168], [7.68, 1.61, 15.881], [0.642, 0.082, 15.055], [7.298, 8.74, 16.956], [6.567, 3.824, 17.513], [1.676, 6.277, 14.661], [9.132, 9.312, 18.936], [0.39, 0.506, 13.12], [5.22, 5.027, 19.261], [1.506, 6.636, 19.9], [8.791, 2.615, 14.963], [2.475, 7.391, 16.239], [8.99, 1.287, 18.891], [2.23, 1.31, 15.93], [0.616, 7.038, 17.254], [0.548, 4.418, 16.84], [9.48, 7.523, 15.121], [3.746, 3.34, 17.141], [7.685, 0.248, 17.521], [10.48, 0.24, 19.451], [3.598, 10.499, 16.459]]}, "structure_after_r2SCAN": {"cell_angstrom": [10.5, 10.5, 30.0], "elements": "Si O O O O O O O O O Si Si O Si O O O O O Si O O Si Si Si O O Si O O O O O Si Si Si Si O O O Si O Si O O Si O Si O O O O O O O Si Si O O Si O Si Si O O Si O O O O O Si Hf Hf O Hf Hf O O O Hf O Hf O O O O O O O O O O O Hf Hf O O O O O O O O O O O Hf O O O Hf O Hf Hf O Hf O O Hf O Hf Hf O O Hf O O Hf O O Hf Hf O Hf O O O Hf O Hf O O Hf Mo In O O O O O In O O O O O O O Mo In O O O O O O In Mo Mo", "tags": "01001000000011111010000110011010001111010101011010101011001001100001111011121212221222222221112211222112122112121211121212221112211121211112122111111111111111111111111111", "positions_angstrom": [[1.001, 0.464, 6.352], [0.327, 8.785, 10.08], [0.733, 9.462, 5.726], [10.414, 1.648, 6.011], [2.469, 10.106, 11.773], [9.079, 9.995, 8.69], [3.467, 5.588, 7.565], [7.79, 6.24, 5.364], [2.524, 7.428, 5.739], [0.857, 7.606, 7.677], [3.625, 1.691, 6.816], [9.263, 5.832, 5.947], [8.954, 2.298, 13.065], [4.07, 9.903, 11.674], [6.525, 2.485, 12.43], [8.213, 4.528, 12.154], [6.721, 6.596, 11.753], [1.061, 4.887, 7.914], [1.02, 7.295, 12.211], [0.24, 6.236, 8.307], [2.949, 3.075, 7.303], [9.174, 3.035, 8.044], [0.988, 7.881, 6.075], [7.976, 5.755, 11.136], [2.746, 3.681, 11.327], [4.939, 6.402, 5.416], [7.831, 2.153, 5.986], [1.32, 0.803, 11.753], [0.502, 6.228, 9.872], [4.55, 7.909, 7.496], [5.095, 1.936, 10.174], [6.599, 3.22, 8.044], [0.977, 0.293, 7.958], [2.572, 4.368, 8.177], [7.965, 2.957, 11.938], [0.11, 10.184, 9.243], [1.378, 5.935, 13.047], [7.204, 9.022, 10.548], [10.41, 6.859, 5.354], [4.924, 8.559, 12.093], [3.802, 6.824, 6.531], [8.112, 2.487, 10.382], [9.294, 2.764, 6.42], [7.857, 4.932, 9.693], [5.089, 1.95, 6.148], [6.076, 7.925, 11.088], [2.821, 4.02, 9.74], [7.906, 3.385, 9.021], [1.925, 2.317, 11.638], [3.947, 0.714, 8.049], [4.668, 0.708, 12.44], [9.305, 6.053, 7.571], [0.377, 0.746, 10.423], [6.349, 5.993, 7.526], [2.244, 4.997, 12.087], [5.107, 2.125, 11.791], [7.565, 9.588, 9.02], [6.233, 4.165, 5.589], [10.574, 5.123, 13.545], [6.339, 5.727, 5.919], [6.504, 0.295, 8.794], [5.001, 0.62, 9.238], [0.1, 7.41, 10.892], [2.498, 0.951, 5.904], [7.126, 8.416, 8.001], [6.422, 2.822, 6.457], [9.533, 4.225, 5.695], [9.077, 6.951, 11.185], [5.453, 7.248, 9.756], [4.183, 3.41, 12.023], [4.419, 9.907, 10.101], [5.906, 7.376, 8.231], [2.433, 2.96, 20.345], [8.943, 8.335, 20.357], [6.577, 6.394, 17.073], [9.336, 7.179, 24.029], [2.275, 2.987, 16.977], [2.332, 8.434, 22.445], [3.858, 4.526, 20.819], [2.336, 0.459, 22.64], [4.085, 9.846, 22.928], [5.835, 8.434, 22.447], [9.789, 8.284, 16.817], [0.588, 6.03, 24.453], [4.085, 3.223, 24.4], [9.335, 5.707, 22.643], [0.585, 8.469, 24.402], [5.834, 3.183, 22.443], [7.581, 3.222, 24.399], [7.584, 8.472, 24.404], [4.086, 0.783, 24.453], [2.618, 9.379, 15.3], [4.117, 9.853, 20.825], [0.622, 9.483, 20.771], [4.085, 4.594, 22.928], [0.585, 9.844, 22.931], [10.764, 2.318, 15.407], [8.849, 4.318, 15.313], [0.586, 3.221, 24.398], [7.584, 0.782, 24.458], [2.336, 3.184, 22.444], [4.34, 7.814, 19.192], [2.416, 4.277, 18.745], [4.086, 6.032, 24.456], [7.787, 4.472, 20.668], [9.334, 8.434, 22.447], [5.837, 0.458, 22.639], [2.635, 8.62, 20.212], [7.379, 7.472, 19.36], [5.834, 5.708, 22.64], [9.463, 4.132, 18.716], [7.585, 9.845, 22.933], [1.678, 1.85, 18.56], [2.337, 7.179, 24.027], [5.857, 0.407, 20.233], [10.272, 10.244, 16.507], [6.111, 8.209, 17.841], [9.334, 0.458, 22.644], [9.722, 6.591, 19.802], [5.836, 1.93, 24.027], [4.143, 0.604, 17.821], [9.335, 1.93, 24.028], [5.835, 7.18, 24.029], [7.584, 6.033, 24.453], [4.634, 8.714, 16.527], [10.483, 5.749, 15.448], [5.406, 0.651, 15.378], [0.586, 0.782, 24.454], [2.336, 1.931, 24.027], [0.64, 1.485, 20.722], [0.613, 4.138, 20.685], [3.818, 5.85, 19.134], [7.584, 4.595, 22.928], [7.237, 1.936, 20.165], [0.586, 4.595, 22.928], [1.872, 9.773, 18.68], [7.533, 9.777, 20.871], [6.447, 10.202, 18.484], [7.863, 5.548, 18.65], [2.338, 5.709, 22.637], [9.232, 2.976, 20.287], [4.081, 8.473, 24.399], [9.334, 3.184, 22.445], [0.549, 5.546, 18.691], [5.594, 4.706, 16.638], [5.814, 3.497, 20.31], [4.314, 1.984, 20.224], [9.327, 6.209, 17.286], [3.991, 5.982, 17.097], [5.772, 4.699, 14.971], [8.077, 1.654, 15.818], [1.04, 0.159, 14.94], [7.819, 8.825, 16.824], [7.023, 3.906, 17.38], [1.997, 6.288, 14.532], [9.656, 9.412, 18.819], [0.476, 0.559, 13.08], [5.718, 5.162, 19.093], [2.036, 6.736, 19.77], [9.146, 2.67, 14.864], [2.897, 7.45, 16.038], [9.496, 1.384, 18.789], [2.641, 1.388, 15.734], [1.103, 7.12, 17.178], [1.001, 4.489, 16.715], [9.989, 7.63, 15.033], [4.222, 3.452, 16.876], [8.211, 0.322, 17.438], [11.027, 0.359, 19.29], [4.048, 10.567, 16.199]]}, "run_times": ["melt and quench of 2 cells with the learned potential PET-MAD, 64 runs (170 atoms): 1,964 to 9,350 s each on 4 vCPUs (AMD EPYC, Intel Xeon).", "r²SCAN relaxation, 128 runs (170 atoms): 116 to 1,309 s each on 16 vCPUs (AMD EPYC, Intel Xeon).", "HSE06 single point, 4 runs (170 atoms): 805 to 995 s each on 16 vCPUs (Intel Xeon)."]}